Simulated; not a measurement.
{"formula": "Sr2LaGe6", "space_group": "P6/mmm", "property": "relaxed structure and formation energy", "method": {"name": "r²SCAN", "program": "dft", "known_error": "On alloys and other crystals with few anions or none in our tests, it missed measured formation enthalpies by 0.05 eV per atom and volumes by 1.5% on average. Its competing phases and elements may have used any of our builds. Put on one zero, their energies agreed within 0.13 meV per atom in nine of ten, but about one magnetic run in fifty ended in another state."}, "notes": ["A learned potential took the relaxation's first steps, and DFT finished it. No distortion of lower symmetry was looked for, except any that an order of spins or orbitals brings, so the crystal may be unstable against one.", "The hull is built from a list of measured and predicted phases of these elements, in the same method. Most of those were relaxed by a learned potential and then loosely by DFT, which in a few left the potential's cell as it was.", "The states at the Fermi level are averaged over about 0.1 eV.", "The formation energy is relative to fcc Sr (ferromagnetic in r²SCAN, unlike the real metal; the moments lower that metal by about 8 meV per Sr atom), double hcp La and diamond Ge.", "Our list of phases has no other structure of this formula, so none was compared."], "values": {"formation_energy_eV_per_atom": -0.557, "energy_above_hull_meV_per_atom": 79, "cohesive_energy_eV_per_atom": 3.98, "band_gap_eV": 0.0, "states_at_fermi_level_per_eV_per_atom": 0.41, "unenhanced_sommerfeld_coefficient_mJ_per_K2_per_mol_of_atoms": 0.96, "density_g_per_cm3": 5.51, "volume_Å3_per_atom": 25.09, "magnetic_order": "none", "dimensions_of_bonding": 3, "is_polar": false, "nearest_neighbours_Å": {"Ge–Ge": 2.54, "La–Ge": 3.36, "Sr–Ge": 3.39}, "neighbours": {"Sr": "12 Ge at 3.39 Å", "La": "12 Ge at 3.36 Å", "Ge": "3 Ge (2 at 2.54 and 1 at 2.61 Å), 2 La at 3.36 Å and 4 Sr at 3.39 Å"}, "lowest_mixture_of_other_formulas": [{"formula": "SrGe2", "space_group": "P-3m1", "share_of_atoms": 0.667, "formation_energy_eV_per_atom": -0.572, "structure_is_from": "the Materials Project"}, {"formula": "La6Ge11", "space_group": "P2_1/c", "share_of_atoms": 0.315, "formation_energy_eV_per_atom": -0.808, "structure_is_from": "the Materials Project"}, {"formula": "Ge", "share_of_atoms": 0.018}], "energy_above_that_mixture_meV_per_atom": 79}, "structure": {"cell": {"a": 7.679, "c": 4.422}, "sites": [["Sr", "2c", "1/3", "2/3", 0], ["La", "1a", 0, 0, 0], ["Ge", "6k", 0.3303, 0, 0.5]], "relaxed_in": "r²SCAN", "before_relaxation": {"source": "a calculated one from the Alexandria database", "space_group": "P6/mmm", "cell": {"a": 7.778, "c": 4.384}, "sites": [["Sr", "2c", "1/3", "2/3", 0], ["La", "1a", 0, 0, 0], ["Ge", "6k", 0.3301, 0, 0.5]]}}, "notes_on_the_results": {"notes": ["No moments survive from a start with parallel spins."]}, "run_times": {"relaxation_and_ground_state": ["The learned potential PET-MAD, first guess at the structure, which DFT may not use (9 atoms): 12 s on 4 vCPUs (AMD EPYC).", "r²SCAN single point, 4 runs (9 atoms): from 10 s (200 k-points, light settings) to 15 s (200 k-points, spin-polarised, light settings) on 4 vCPUs (AMD EPYC), summing to 51 s.", "r²SCAN relaxation (9 atoms, 225 k-points, 5 steps): 15 s on 4 vCPUs (AMD EPYC).", "r²SCAN single point with band energies (9 atoms, 225 k-points, bands at 116 k-points): 11 s on 16 vCPUs (AMD EPYC).", "Together these used 8.1 vCPU-minutes."]}}